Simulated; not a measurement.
{"series": "Crystals of In with 3 ligands bound by 1 C", "what_changes": "the ligands, or the crystal's form", "about": "These values are gathered from the members' own records, and the series may have further members that aren't given here. A pair of members is compared in the methods that have both. The methods disagree on it if two put it in opposite orders, each by more than any stated margin, and it's otherwise too close to tell if one is within that margin. Signs are counted likewise. A percentage is null where the mean size is within the margin. Agreement between methods doesn't show that they're right.", "quantities": [{"quantity": "the static energy of sublimation, in kJ/mol", "methods_and_checks": ["Plane-wave PAW DFT in VASP 6.6.1, at 520 eV, without spin–orbit coupling. rev-vdW-DF2 relaxed the crystal, with its cell and in its starting symmetry unless a mode at Γ proved clearly unstable, and the free molecule. r²SCAN-D4, r²SCAN+rVV10 and, in all but the dearest crystals, PBE0-D4 are single points on those structures. The compound is taken to stay this crystal and to evaporate whole: melting, other crystal forms, the loss of a ligand and decomposition weren't calculated, so a value doesn't show that it can be sublimed. In a check against measurements, rev-vdW-DF2 met our marks for enthalpies and temperatures, but missed our mark for changes between like compounds. They're mostly halides, carbonyls, cyclopentadienyls and β-diketonates, with no amide or alkoxide. Some vibrations, single points and gases' shapes were redone after its first scores. On 69 measured crystals the enthalpy's mean error was 13% in rev-vdW-DF2, 13% in r²SCAN-D4, 19% in r²SCAN+rVV10 and 11% in PBE0-D4, with biases of +8%, +3%, +17% and +3%. Part of that is the measurements', as two of one compound differ by 13% on average, in the 39 that have several. In rev-vdW-DF2 the change between 92 like pairs was off by 14 kJ/mol (81% of its mean size), with the right sign in 40 of the 53 changes of 10 kJ/mol or more. On 29, the kelvins at which a measured pressure is reached were off by 8%, 12%, 8% and 12%, in that order of methods, and the pressures by a mean 1.0, 1.6, 1.0 and 1.7 powers of ten. For the 16 metal-organics, hypothetical packings included, log10 of the calculated pressure over the measured one averaged +1.2, +1.9, +0.1 and +2.4, and 9 M(acac)3's entropies of sublimation were 12 to 20% too high, which r²SCAN+rVV10's high enthalpies offset. Hypothetical packings were off by 24% in 25 enthalpies and 15% in 6 temperatures, in rev-vdW-DF2. The worst temperature, ZrBr4's, was off by -44%."], "members": [{"member": "In(Me)3 (Me is [CH3-]) in P4_2/n, COD 4075974", "note": "The crystal has an imaginary mode, of 37i cm⁻¹, so the entropy is less sure, and a lower structure may lie near. Free In(Me)3 has 1 mode under 15 cm⁻¹ in size. Unless it's only a group's turning, such a mode swings too far in the harmonic model, and each may overstate the pressure two to four times.", "rev-vdW-DF2": 68.9, "r²SCAN-D4": 73.8, "r²SCAN+rVV10": 80.1, "PBE0-D4": 70.1}, {"member": "In(Me)3 (Me is [CH3-]) in R-3, COD 4075973", "rev-vdW-DF2": 64.7, "r²SCAN-D4": 73.6, "r²SCAN+rVV10": 78.6, "PBE0-D4": 68.5}, {"member": "In(C4H7)3 (C4H7 is C=C([CH2-])C) in P2_1/c, COD 7106284", "note": "Its crystal is joined without end, and has no separate molecules. The series' name and static energies go by its monomer.", "rev-vdW-DF2": 147.6, "r²SCAN-D4": 146.6, "r²SCAN+rVV10": 158.5, "PBE0-D4": 140.4}, {"member": "In(tBu)3 (tBu is C[C-](C)C) in P2_1/c, COD 4061715", "note": "Free In(tBu)3 has 1 mode under 15 cm⁻¹ in size. Unless it's only a group's turning, such a mode swings too far in the harmonic model, and each may overstate the pressure two to four times.", "rev-vdW-DF2": 94.8, "r²SCAN-D4": 86.8, "r²SCAN+rVV10": 100.5, "PBE0-D4": 79.6}, {"member": "In(CH2SiMe3)3 (CH2SiMe3 is C[Si](C)(C)[CH2-]) in P-1, COD 4072063", "rev-vdW-DF2": 122.7, "r²SCAN-D4": 110.4, "r²SCAN+rVV10": 124.6, "PBE0-D4": 109.4}], "agreement": {"margin": 2.0, "all methods": {"on_each_member's_sign": {"agree": 5, "disagree": 0}, "on_each_pair's_order": {"agree": 9, "disagree": 0, "too_close_to_tell": 1}}, "r²SCAN-D4 against rev-vdW-DF2": {"on_each_member's_sign": {"agree": 5, "disagree": 0}, "on_each_pair's_order": {"agree": 9, "disagree": 0, "too_close_to_tell": 1}, "mean_difference": -1.5, "mean_absolute_difference_as_percent_of_the_mean_size": 7.0, "mean_absolute_difference_in_changes_between_members_as_percent_of_their_mean_size": 25.2}, "r²SCAN+rVV10 against rev-vdW-DF2": {"on_each_member's_sign": {"agree": 5, "disagree": 0}, "on_each_pair's_order": {"agree": 9, "disagree": 0, "too_close_to_tell": 1}, "mean_difference": 8.72, "mean_absolute_difference_as_percent_of_the_mean_size": 8.7, "mean_absolute_difference_in_changes_between_members_as_percent_of_their_mean_size": 13.4}, "PBE0-D4 against rev-vdW-DF2": {"on_each_member's_sign": {"agree": 5, "disagree": 0}, "on_each_pair's_order": {"agree": 9, "disagree": 0, "too_close_to_tell": 1}, "mean_difference": -6.14, "mean_absolute_difference_as_percent_of_the_mean_size": 8.2, "mean_absolute_difference_in_changes_between_members_as_percent_of_their_mean_size": 23.9}}}, {"quantity": "the temperature at which the crystal's vapour pressure is 133 Pa, in K", "methods_and_checks": ["Plane-wave PAW DFT in VASP 6.6.1, at 520 eV, without spin–orbit coupling. rev-vdW-DF2 relaxed the crystal, with its cell and in its starting symmetry unless a mode at Γ proved clearly unstable, and the free molecule. r²SCAN-D4, r²SCAN+rVV10 and, in all but the dearest crystals, PBE0-D4 are single points on those structures. The compound is taken to stay this crystal and to evaporate whole: melting, other crystal forms, the loss of a ligand and decomposition weren't calculated, so a value doesn't show that it can be sublimed. Every method shares rev-vdW-DF2's harmonic vibrations. The crystal has no thermal expansion or disorder, which overstates the entropy of sublimation and the pressure. The gas is ideal, with one conformer and any mirror image. Above its melting point the real pressure is the liquid's, which is lower. In a check against measurements, rev-vdW-DF2 met our marks for enthalpies and temperatures, but missed our mark for changes between like compounds. They're mostly halides, carbonyls, cyclopentadienyls and β-diketonates, with no amide or alkoxide. Some vibrations, single points and gases' shapes were redone after its first scores. On 69 measured crystals the enthalpy's mean error was 13% in rev-vdW-DF2, 13% in r²SCAN-D4, 19% in r²SCAN+rVV10 and 11% in PBE0-D4, with biases of +8%, +3%, +17% and +3%. Part of that is the measurements', as two of one compound differ by 13% on average, in the 39 that have several. In rev-vdW-DF2 the change between 92 like pairs was off by 14 kJ/mol (81% of its mean size), with the right sign in 40 of the 53 changes of 10 kJ/mol or more. On 29, the kelvins at which a measured pressure is reached were off by 8%, 12%, 8% and 12%, in that order of methods, and the pressures by a mean 1.0, 1.6, 1.0 and 1.7 powers of ten. For the 16 metal-organics, hypothetical packings included, log10 of the calculated pressure over the measured one averaged +1.2, +1.9, +0.1 and +2.4, and 9 M(acac)3's entropies of sublimation were 12 to 20% too high, which r²SCAN+rVV10's high enthalpies offset. Hypothetical packings were off by 24% in 25 enthalpies and 15% in 6 temperatures, in rev-vdW-DF2. The worst temperature, ZrBr4's, was off by -44%."], "members": [{"member": "In(Me)3 (Me is [CH3-]) in P4_2/n, COD 4075974", "note": "The crystal has an imaginary mode, of 37i cm⁻¹, so the entropy is less sure, and a lower structure may lie near. Free In(Me)3 has 1 mode under 15 cm⁻¹ in size. Unless it's only a group's turning, such a mode swings too far in the harmonic model, and each may overstate the pressure two to four times.", "rev-vdW-DF2": 258.0, "r²SCAN-D4": 279.0, "r²SCAN+rVV10": 305.0, "PBE0-D4": 263.0}, {"member": "In(Me)3 (Me is [CH3-]) in R-3, COD 4075973", "rev-vdW-DF2": 241.0, "r²SCAN-D4": 279.0, "r²SCAN+rVV10": 300.0, "PBE0-D4": 257.0}, {"member": "In(tBu)3 (tBu is C[C-](C)C) in P2_1/c, COD 4061715", "note": "Free In(tBu)3 has 1 mode under 15 cm⁻¹ in size. Unless it's only a group's turning, such a mode swings too far in the harmonic model, and each may overstate the pressure two to four times.", "rev-vdW-DF2": 317.0, "r²SCAN-D4": 289.0, "r²SCAN+rVV10": 337.0, "PBE0-D4": 264.0}, {"member": "In(CH2SiMe3)3 (CH2SiMe3 is C[Si](C)(C)[CH2-]) in P-1, COD 4072063", "rev-vdW-DF2": 374.0, "r²SCAN-D4": 334.0, "r²SCAN+rVV10": 380.0, "PBE0-D4": 331.0}], "agreement": {"margin": 5.0, "all methods": {"on_each_member's_sign": {"agree": 4, "disagree": 0}, "on_each_pair's_order": {"agree": 4, "disagree": 0, "too_close_to_tell": 2}}, "r²SCAN-D4 against rev-vdW-DF2": {"on_each_member's_sign": {"agree": 4, "disagree": 0}, "on_each_pair's_order": {"agree": 5, "disagree": 0, "too_close_to_tell": 1}, "mean_difference": -2.25, "mean_absolute_difference_as_percent_of_the_mean_size": 10.7, "mean_absolute_difference_in_changes_between_members_as_percent_of_their_mean_size": 61.8}, "r²SCAN+rVV10 against rev-vdW-DF2": {"on_each_member's_sign": {"agree": 4, "disagree": 0}, "on_each_pair's_order": {"agree": 5, "disagree": 0, "too_close_to_tell": 1}, "mean_difference": 33.0, "mean_absolute_difference_as_percent_of_the_mean_size": 11.1, "mean_absolute_difference_in_changes_between_members_as_percent_of_their_mean_size": 40.6}, "PBE0-D4 against rev-vdW-DF2": {"on_each_member's_sign": {"agree": 4, "disagree": 0}, "on_each_pair's_order": {"agree": 5, "disagree": 0, "too_close_to_tell": 1}, "mean_difference": -18.8, "mean_absolute_difference_as_percent_of_the_mean_size": 9.8, "mean_absolute_difference_in_changes_between_members_as_percent_of_their_mean_size": 55.7}}}]}